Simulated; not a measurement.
{"material": "amorphous GeO₂", "defect": "F in place of O", "method": "These results are calculated by density functional theory, in the hybrid HSE06 unless a key names another functional. The film is modelled by 6 periodic cells, with no surface, which were chosen from 11 for a low energy and a wide gap. First the learned potential PET-MAD-S 1.6 quenched them from the melt at about 60 K/ps, with springs to keep hot anions from pairing. r²SCAN then aged each by keeping whichever of over 100 local disturbances lowered it, and r²SCAN+rVV10 relaxed it to zero stress. Plain r²SCAN then relaxed its atoms once more. Each site is a random O atom of a cell. The film only relaxes about the defect, and isn't melted or annealed with it, so an impurity that was there during growth may be bonded otherwise. Our plane-wave PAW DFT code relaxed each charge at fixed volume and spin, first in r²SCAN (500 eV) from distorted starts and from the neighbouring charges' structures, and then in HSE06 (450 eV) from the best of those, at the k-point (¼, ¼, ¼), with Γ too for the band edges. Spin–orbit coupling and zero-point motion are left out. Charged cells have Kumagai and Oba's correction, and vertical levels that of Gake et al., both in our own code, with the film's dielectric constants from perturbation theory in r²SCAN, at Γ in one to three of its cells.", "known_error": "In our tests, mostly on vacancies, H and main-group guests in oxides and nitrides, a site's thermodynamic level in HSE06 moved by 0.05 eV in VASP at the same structures (root mean square), by 0.2 in a cell four times as large, and by 0.2 with 60% more starts, which moved a mean of six sites by 0.1. Most hardly moved, and a few by 1 eV or more. Those starts moved HSE06's vertical levels by 0.4 eV, and formation energies in both HSE06 and r²SCAN by 0.2, apart from two sites in Si₃N₄. Where we compared them, HSE06's gaps of such cells lay from about 1.5 eV under measured ones (SiO₂ and AlN) to about 1 over (Nb₂O₅), so whether a level near an edge is in a real film's gap isn't settled.", "check_against_measurements": "In HSE06, eleven vertical levels in amorphous oxides were 0.9 eV from measured absorption, photoemission and detrapping energies (root mean square), which misses our bar of 0.6, though an absorption also has the attraction that these leave out. The error in a change was 1.2 eV, against 2.1 for predicting none. HSE06's thermodynamic levels in two silicate glasses failed against redox potentials in melts: under 80% of pairs were in order, and changes were worse than predicting none. A melt compensates each charge and these cells don't, and the errors follow the defect's charge, by about 1 eV for each unit.", "definitions": "A level is the Fermi level at which two relaxed charges are equal in energy, whatever barrier lies between them. A vertical level keeps the atoms of its first charge, and has no attraction between electron and hole. Each method's edges are its own highest filled and lowest empty levels of the same cell with nothing added. They can be tail states, and they and the film's own traps can lie on the miscoordinated atoms that a fast quench leaves. U is the level at which a charge gains an electron less that at which it loses one. It is given only at sites where every carrier is on or beside the defect, so its mean needn't be the difference of the mean levels. A carrier counts as spread if under about half of it lies in a sphere of 15 atoms' volume. So small a cell can't hold a shallow, hydrogen-like state. A state with no unpaired electron is spin-restricted. Each method has its own state of each charge, which is the lowest that it found, except that one with a spread carrier has to be 0.7 eV lower to count, and one with a carrier trapped elsewhere 0.5 eV. Charges that weren't tried can be lower, as the film itself can trap further carriers. A bond is any contact within 0.45 Å of the covalent radii's sum that no third atom bridges at over 80°. Formation energies have the Fermi level at the method's own valence edge, and exchange atoms with F₂ molecules and O₂ molecules. They leave out what the glass itself gained, where undoing the defect shows a gain. An atom's spin or share is that in its Voronoi cell.", "charges_tried": ["+1", "0", "−1"], "site": "4 of 6", "place_angstrom": [7.65, 2.96, 6.9], "bonds_of_the_O_that_was_there_in_r2scan": "Ge at 1.74, Ge at 1.76 Å", "the_host_cells_atoms_by_number_of_bonds_in_r2scan": {"Ge": {"4": 35, "5": 1}, "O": {"2": 71, "3": 1}}, "structure_before_relaxing_made_from_the_r2scan_host": {"lattice_angstrom": [[11.869, 0.055, -0.05], [0.055, 12.059, -0.165], [-0.05, -0.165, 12.231]], "positions_angstrom": {"Ge1": [2.55, 2.88, 2.69], "Ge2": [0.16, 8.13, 9.55], "Ge3": [2.22, 9.86, 6.77], "Ge4": [2.23, 8.12, 4.3], "Ge5": [9.19, 2.96, 6.04], "Ge6": [11.21, 7.44, 3.66], "Ge7": [11.16, 3.97, 8.07], "Ge8": [5.9, 1.23, 11.0], "Ge9": [8.82, 8.25, 9.52], "Ge10": [4.68, 5.85, 8.45], "Ge11": [6.89, 10.37, 10.67], "Ge12": [6.5, 4.24, 6.69], "Ge13": [1.86, 4.73, -0.04], "Ge14": [11.54, 9.73, 1.49], "Ge15": [11.7, 7.22, 0.14], "Ge16": [7.9, 3.45, 0.23], "Ge17": [6.11, 8.48, 0.77], "Ge18": [5.13, 2.55, 4.39], "Ge19": [2.1, 11.96, 1.6], "Ge20": [2.7, 9.53, 9.87], "Ge21": [6.92, 7.27, 6.94], "Ge22": [1.34, 5.29, 4.46], "Ge23": [8.05, 2.07, 3.3], "Ge24": [4.08, 11.91, 5.46], "Ge25": [1.48, 6.04, 7.77], "Ge26": [4.33, 10.14, 2.8], "Ge27": [8.66, 8.74, 4.87], "Ge28": [9.0, 0.45, 7.82], "Ge29": [9.6, 11.22, 3.54], "Ge30": [2.97, 0.39, 11.22], "Ge31": [4.07, 6.73, 11.26], "Ge32": [6.05, 11.85, 8.08], "Ge33": [10.84, 10.35, 6.32], "Ge34": [8.56, 6.64, -0.04], "Ge35": [0.94, 2.29, 9.94], "Ge36": [9.85, 2.2, 10.27], "O37": [4.37, 1.22, 11.84], "O38": [3.28, 5.21, 11.53], "O39": [9.49, 7.68, 3.72], "O40": [2.87, 8.48, 5.87], "O41": [5.21, 7.05, 7.27], "O42": [9.08, 0.69, 3.06], "O43": [11.48, 9.03, -0.09], "O44": [8.48, 9.67, 10.5], "O45": [2.34, 1.27, 9.86], "O46": [1.59, 5.37, 6.18], "O47": [4.82, 11.51, 6.96], "O48": [8.25, 10.3, 4.19], "O49": [10.06, 11.11, 7.69], "O50": [2.01, 1.22, 2.9], "O51": [0.86, 10.82, 2.06], "O52": [10.17, 6.46, 0.57], "O53": [7.54, 5.65, 6.63], "O54": [7.71, 5.16, 0.26], "O55": [5.86, 9.32, 11.59], "O56": [7.14, 8.13, 5.43], "O57": [6.97, 11.96, 11.39], "O58": [2.97, 5.57, 8.55], "O59": [11.41, 1.43, 10.43], "O60": [11.81, 8.03, 2.08], "O61": [10.42, 8.44, 8.9], "O62": [5.25, 6.39, 10.01], "O63": [6.16, 10.44, 9.09], "O64": [4.88, 11.04, 4.17], "O65": [0.99, 5.97, 0.82], "O66": [6.55, 1.58, 4.04], "O67": [5.6, 1.16, 9.27], "O68": [3.53, 10.83, 10.68], "O69": [0.2, 6.82, 10.7], "O70": [10.42, 4.11, 6.49], "O71": [7.63, 2.86, 1.83], "O72": [0.49, 8.37, 4.62], "O73": [2.22, 3.44, 1.09], "O74": [8.57, 6.8, 10.47], "O75": [0.52, 10.03, 7.06], "O76": [4.27, 3.02, 2.95], "O77": [3.05, 8.03, 10.7], "O78": [5.58, 4.02, 5.22], "O79": [4.06, 1.57, 5.38], "O80": [1.22, 7.71, 8.17], "O81": [4.9, 7.24, 0.55], "O82": [5.77, 9.34, 2.24], "O83": [9.91, 8.88, 6.08], "O84": [9.36, 2.65, 11.87], "O85": [0.59, 2.75, 8.27], "O86": [3.69, 11.22, 1.59], "O87": [1.74, 0.5, 0.17], "O88": [1.66, 3.67, 3.96], "O89": [2.48, 11.26, 5.71], "O90": [5.43, 4.32, 8.06], "O91": [10.85, 11.23, 4.78], "O92": [9.81, 1.43, 6.62], "O93": [7.74, 8.15, 8.17], "O94": [8.78, 1.07, 9.45], "O95": [2.99, 9.04, 3.05], "O96": [2.46, 6.46, 3.79], "O97": [8.94, 3.17, 4.34], "O98": [7.73, 7.87, 0.89], "O99": [10.05, 10.32, 2.1], "O100": [0.96, 9.63, 10.01], "O101": [9.92, 3.64, 9.26], "O102": [11.85, 5.51, 8.38], "O103": [7.47, 12.08, 7.09], "O104": [0.98, 3.76, 10.89], "O105": [3.17, 9.77, 8.22], "O106": [11.57, 5.76, 3.92], "O107": [6.6, 2.77, 11.36], "F108": [7.65, 2.96, 6.9]}}, "gap_in_hse06_ev": 5.14, "gap_in_r2scan_ev": 3.87, "levels": [{"charges": "+1/0", "above_valence_edge_in_hse06_ev": 3.59, "below_conduction_edge_in_hse06_ev": 1.55, "above_valence_edge_in_r2scan_ev": 2.61, "notes_on_hse06": ["Here the spin changes on the atoms beside the F, and hardly on the F itself."]}, {"charges": "0/−1", "above_valence_edge_in_hse06_ev": 3.16, "below_conduction_edge_in_hse06_ev": 1.98, "above_valence_edge_in_r2scan_ev": 2.28, "notes_on_hse06": ["Here the spin changes on the atoms beside the F, and hardly on the F itself."]}, {"charges": "+1/−1", "above_valence_edge_in_hse06_ev": 3.38, "below_conduction_edge_in_hse06_ev": 1.76, "above_valence_edge_in_r2scan_ev": 2.45}], "vertical_levels": [{"from_charge": "0", "to_charge": "+1", "above_valence_edge_in_hse06_ev": 1.12, "below_conduction_edge_in_hse06_ev": 4.01}, {"from_charge": "0", "to_charge": "−1", "above_valence_edge_in_hse06_ev": 5.25, "below_conduction_edge_in_hse06_ev": -0.12, "notes_on_hse06": ["Here it lies within the conduction band."]}, {"from_charge": "−1", "to_charge": "0", "above_valence_edge_in_hse06_ev": 1.11, "below_conduction_edge_in_hse06_ev": 4.03}], "u_by_charge_in_hse06_ev": {"0": -0.43}, "states_in_hse06": [{"charge": "+1", "unpaired_electrons": 0, "lowest_of_the_charges_tried_at_fermi_levels": "below 3.38 eV", "formation_energy_in_hse06_ev": -2.77, "formation_energy_in_r2scan_ev": -1.91, "correction_included_in_hse06_ev": 0.3, "bonds_of_the_added_F": "Ge at 1.84, Ge at 1.92 Å", "unpaired_electrons_tried_in_either_method": [0], "starts": {"HSE06": 1, "r²SCAN": 8}, "largest_force_ev_per_angstrom": 0.028, "relaxed_positions_of_atoms_that_moved_over_0.15_angstrom": {"Ge5": [9.37, 2.96, 5.92], "Ge12": [6.4, 4.39, 6.59], "O103": [7.43, 12.24, 7.1]}}, {"charge": "0", "unpaired_electrons": 1, "carriers": "on or beside the defect", "formation_energy_in_hse06_ev": 0.82, "formation_energy_in_r2scan_ev": 0.71, "bonds_of_the_added_F": "Ge at 1.72 Å", "atoms_with_most_spin": [{"atom": "Ge5", "spin": 0.52, "from_the_added_atom_angstrom": 2.8, "bonds": "O at 1.77, O at 1.77, O at 1.77 Å"}, {"atom": "O97", "spin": 0.13, "from_the_added_atom_angstrom": 4.0, "bonds": "Ge at 1.75, Ge at 1.77 Å"}, {"atom": "O70", "spin": 0.12, "from_the_added_atom_angstrom": 4.2, "bonds": "Ge at 1.74, Ge at 1.77 Å"}], "other_minima": [{"uncorrected_energy_over_this_in_hse06_ev": -0.18, "unpaired_electrons": 1, "carriers": "some trapped elsewhere in the film"}], "unpaired_electrons_tried_in_either_method": [1], "starts": {"HSE06": 2, "r²SCAN": 16}, "largest_force_ev_per_angstrom": 0.031, "relaxed_positions_of_atoms_that_moved_over_0.15_angstrom": {"Ge5": [9.32, 3.2, 5.65], "Ge7": [11.34, 3.89, 7.78], "Ge12": [6.3, 4.15, 6.83], "Ge16": [7.89, 3.44, 0.05], "Ge21": [6.94, 7.12, 7.0], "Ge23": [8.15, 2.01, 3.08], "Ge28": [8.91, 0.58, 7.62], "Ge36": [9.85, 2.28, 10.01], "O39": [9.6, 7.59, 3.86], "O42": [9.0, 0.52, 2.88], "O46": [1.79, 5.5, 6.17], "O47": [4.88, 11.31, 6.89], "O49": [10.24, 11.47, 7.53], "O53": [7.49, 5.43, 6.93], "O55": [5.84, 9.41, 11.73], "O56": [7.28, 7.87, 5.47], "O58": [2.86, 5.78, 8.66], "O59": [11.38, 1.5, 10.25], "O66": [6.71, 1.68, 4.01], "O67": [5.55, 1.04, 9.19], "O70": [10.93, 3.82, 6.09], "O71": [7.65, 2.58, 1.53], "O79": [4.26, 1.58, 5.47], "O80": [1.09, 7.78, 8.12], "O83": [9.88, 9.02, 6.19], "O84": [9.38, 2.9, 11.56], "O85": [0.82, 2.8, 8.21], "O88": [1.86, 3.69, 4.04], "O90": [5.11, 4.31, 8.08], "O92": [9.38, 1.54, 6.25], "O94": [8.72, 1.19, 9.26], "O97": [9.22, 3.13, 3.88], "O99": [10.02, 10.17, 2.06], "O101": [9.97, 3.56, 8.81], "O102": [11.79, 5.5, 8.17], "O103": [7.48, 11.84, 7.1], "O106": [11.72, 5.72, 3.91], "O107": [6.61, 2.79, 11.15], "F108": [7.05, 2.66, 7.22]}}, {"charge": "−1", "unpaired_electrons": 0, "carriers": "on or beside the defect", "lowest_of_the_charges_tried_at_fermi_levels": "above 3.38 eV", "formation_energy_in_hse06_ev": 3.98, "formation_energy_in_r2scan_ev": 2.99, "correction_included_in_hse06_ev": 0.29, "bonds_of_the_added_F": "Ge at 1.86 Å", "shortest_new_or_shortened_unbridged_contacts_between_the_films_cations": ["Ge5–Ge12 at 2.43 Å"], "unpaired_electrons_tried_in_either_method": [0, 2], "starts": {"HSE06": 1, "r²SCAN": 21}, "largest_force_ev_per_angstrom": 0.026, "relaxed_positions_of_atoms_that_moved_over_0.15_angstrom": {"Ge5": [8.93, 3.27, 6.05], "Ge12": [6.69, 3.99, 6.7], "Ge33": [10.89, 10.52, 6.3], "O39": [9.52, 7.75, 3.87], "O49": [10.36, 11.5, 7.63], "O63": [6.0, 10.44, 9.17], "O83": [9.82, 9.13, 6.19], "O90": [5.63, 4.31, 8.09], "O92": [9.39, 1.63, 6.54], "O103": [7.59, 11.71, 7.3], "F108": [6.38, 2.17, 6.9]}}]}